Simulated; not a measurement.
{"formula": "MgMnAu4Al2", "space_group": "R-3m", "property": "Mössbauer parameters", "of": {"nucleus": "197Au"}, "method": {"name": "r²SCAN", "program": "dft", "known_error": "Those of linear gold(I) were 11 to 38% too small, and those of square-planar gold(III) up to 1.9 mm/s off, most of all where the measured one is near zero. These runs use the DFT code's usual PAW data, as the ground state did."}, "notes": ["The hyperfine field rests on the calculated magnetic order, leaves out its orbital and dipolar parts, which can be as large, and isn't given as a value. It has hardly been tested at this nucleus, and may be several times off.", "Spin–orbit coupling is left out, which can move the gradients at and beside Au. In our tests it moved some heavy elements' by next to nothing, and Bi's in Bi₂Se₃ by over half.", "The gradients are those of the magnetic state, whose order, uneven filling of the orbitals or slight distortion can give a site a gradient or an asymmetry that the structure's symmetry forbids.", "The line was fitted to shifts from −1.47 to +2.45 mm/s, so one outside that range may be further off.", "The remaining notes are on the crystal's structure and ground state.", "r²SCAN can give a metal moments that are too large, or that the real one lacks, and can choose the wrong order."], "caution": "Some of these results are doubtful; see the notes after them.", "structure": {"cell": {"a": 4.524, "c": 22.165}, "sites": [["Mg", "3a", 0, 0, 0], ["Mn", "3b", 0, 0, 0.5], ["Au", "6c", 0, 0, 0.1253], ["Au", "6c", 0, 0, 0.3757], ["Al", "6c", 0, 0, 0.2489]], "relaxed_in": "r²SCAN", "starting_structure": "a calculated one from the Alexandria database"}, "values": {"sites": {"Au1": {"isomer_shift_mm_per_s": null, "quadrupole_splitting_mm_per_s": 0.67, "Vzz_1e21_V_per_m2": 6.36, "asymmetry": 0, "Vzz_axis": "along c (along its bonds to Al and Mg)", "contact_hyperfine_field_T": null}, "Au2": {"isomer_shift_mm_per_s": null, "quadrupole_splitting_mm_per_s": -0.51, "Vzz_1e21_V_per_m2": -4.83, "asymmetry": 0, "Vzz_axis": "along c (along its bonds to Al and Mn)", "contact_hyperfine_field_T": null}}}, "ground_state": {"method": "r²SCAN", "program": "dft", "energy_above_hull_meV_per_atom": 29, "magnetic_order": "antiferromagnetic"}, "notes_on_the_results": {"notes": ["The parameters are for atoms at rest. Velocities are for the γ ray of 77.3 keV. The splitting has the sign of eQVzz, for the ground level's tabulated quadrupole moment Q of +547 mb (Stone, IAEA, INDC(NDS)-0833, 2021). A site's number counts its element's sites in the structure's order.", "At Au1 the isomer shift comes out as +3.29 mm/s.", "At Au1 the calculation gives a contact hyperfine field of size 121.0 T.", "At Au2 the isomer shift comes out as +3.45 mm/s.", "At Au2, a coarser mesh of k-points changes the quadrupole splitting by 0.09 mm/s.", "At Au2 the calculation gives a contact hyperfine field of size 36.6 T.", "By Löwdin's projections in the DFT code, Au1's d orbitals hold 9.67 electrons, and dxy + dx²−y² − (dxz + dyz)/2 − dz² is −0.01, with z along the axis of Vzz; Au2's d orbitals hold 9.70 electrons, and dxy + dx²−y² − (dxz + dyz)/2 − dz² is +0.01, with z along the axis of Vzz. These counts move charge from anions to cations, so they compare only between sites with like neighbours, and to about 0.03 electron. A positive imbalance makes Vzz more positive, but uneven p orbitals, which aren't counted, often outweigh it.", "The isomer shift is against a source in Pt, from the density at the nucleus by a straight line that is fitted to the measured shifts of 12 sites. It misses those by nearly a fifth of their range, so the shift isn't given as a value."]}, "run_times": {"this_property": ["r²SCAN single point with electric field gradients, 3 runs (16 atoms, 784 k-points, spin-polarised): 44 s to 1.9 min each on 16 vCPUs (Intel Xeon), summing to 3.7 min.", "r²SCAN search for the lowest filling of the orbitals with electric field gradients (16 atoms, 784 k-points, spin-polarised): 2.9 min on 16 vCPUs (Intel Xeon).", "r²SCAN single point with electric field gradients on a coarser k-mesh as a check (16 atoms, 432 k-points, spin-polarised): 5.7 min on 4 vCPUs (Intel Xeon).", "r²SCAN single point (16 atoms, 432 k-points, spin-polarised): 24 s on 16 vCPUs (AMD EPYC).", "Together these used 2.2 vCPU-hours."]}}